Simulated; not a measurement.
{"formula": "BaS", "space_group": "Fm-3m", "property": "an insulator's gap by self-consistent GW, the same whatever the starting functional", "method": {"name": "QSGW, starting from the crystal as relaxed in r²SCAN+rVV10", "program": "VASP 6.6.1; our DFT code", "as_run": ["QSGW, by VASP on top of our DFT code's G₀W₀, on the structure that r²SCAN+rVV10 relaxed in our DFT code, without spin–orbit coupling or phonons. Starting from HSE06, the levels and orbitals are iterated in both G and the screening."], "by_quantity": ["band gap, least direct gap: QSGW"], "in_general": "Quasiparticle self-consistent GW iterates the levels and orbitals until they reproduce themselves, so it doesn't depend on the starting functional. Its screening lacks the attraction between electrons and holes and is too weak, so its gaps were 0.55 eV wider than measured ones on average over 154 crystals (Großmann and colleagues, 2025). Spin–orbit coupling and phonons, which both narrow gaps, are left out. Our DFT code calculates the first step and VASP the further cycles. Our own scripts extrapolate the first step in plane waves and k-points, add the cycles' change, corrected for their coarse mesh, and interpolate onto denser bands."}, "notes": ["QSGW, by VASP on top of our DFT code's G₀W₀, on the structure that r²SCAN+rVV10 relaxed in our DFT code, without spin–orbit coupling or phonons. Starting from HSE06, the levels and orbitals are iterated in both G and the screening."], "values": {"band_gap_by_QSGW_in_eV": 4.59, "least_direct_gap_by_QSGW_in_eV": 4.71}, "structure": {"cell": {"a": 6.392}, "sites": [["Ba", "4a", 0, 0, 0], ["S", "4b", 0.5, 0.5, 0.5]], "relaxed_in": "r²SCAN+rVV10", "starting_structure": "a measured one from the Crystallography Open Database"}, "notes_on_the_results": {"notes": ["Band gap by QSGW: 4.59 eV, indirect, from Γ to X. The least direct gap is 4.71 eV, at X.", "Between the two edge states HSE06 gives a gap of 3.12 eV, one step of GW from it gives 4.09 and QSGW gives 4.59."], "on_the_method": {"caveats": ["The numerical error is about ±0.09 eV, its largest part from the first step's extrapolations."], "uncertainty_of_the_calculation": {"band gap": "0.09 eV"}}}, "run_times": {"this_calculation": ["Our DFT code, G₀W₀@HSE06 quasiparticle energies with their ground state, 2 runs (2 atoms, 156 bands, 100 eV screening cutoff): 15 s (3×3×3 k-mesh) and 26 s (4×4×4 k-mesh) on 4 vCPUs (Intel Xeon).", "Our DFT code, G₀W₀@r²SCAN quasiparticle energies with their ground state, 3 runs (2 atoms, 2×2×2 k-mesh): from 2 s (156 bands, 100 eV screening cutoff) to 94 s (1,194 bands, 400 eV screening cutoff) on 4 vCPUs (Intel Xeon), summing to 1.9 min.", "Our DFT code, G₀W₀@r²SCAN quasiparticle energies with their ground state (2 atoms, 2×2×2 k-mesh, 2,187 bands, 600 eV screening cutoff): 3.2 min on 16 vCPUs (Intel Xeon).", "Our DFT code, r²SCAN+rVV10 single point with band energies (2 atoms, 5×5×5 k-mesh, bands at 7 k-points): 2 s on 4 vCPUs (AMD EPYC)."]}}